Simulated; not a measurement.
{"property": "adsorption energy", "adsorbate": "VO(OiPr)3", "adsorbate_name": "triisopropoxooxovanadium", "adsorbate_formula": "C9H21O4V", "surface": "α-cristobalite SiO₂(101) with 4.9 single silanols per nm²", "series": ["Adsorption of compounds of V on α-cristobalite SiO₂(101) with 4.9 single silanols per nm², changing the ligands", "Adsorption of VO(OiPr)3 on the metals, nitrides and oxides that meet in selective deposition, changing the surface"], "definition": "The energy of the slab with one adsorbate, less those of the relaxed clean slab and the free adsorbate, so that a negative one means binding. It has no zero-point, thermal or spin–orbit term.", "method": "Plane-wave PAW DFT, with a dipole correction and Gaussian smearing of 0.01 eV, extrapolated to none. r²SCAN+rVV10 relaxed the slabs at a cutoff of 570 eV with the Γ point. rev-vdW-DF2, RPBE-D3, HSE06-D3 and ωB97M-V are self-consistent single points on those structures, at 510 eV (570 for ωB97M-V). D3 is the dftd3 library's, with zero damping for RPBE and Becke–Johnson damping for HSE06. The free adsorbate is in a box, at Γ, relaxed from a conformer that the learned potential OrbMol chose. The DFT code's cutoffs are the middle of a smooth edge, and its single points have its search for lower electronic states. The slab's runs have no spin, and that with the adsorbate was tested for a magnetic state.", "slab": "The slab was cut from the bulk crystal, with two sheets of tetrahedra. Its lowest layers are held at the bulk's places, and their cut bonds are capped with H. Its top was annealed with the learned potential PET-MAD-S 1.6, and r²SCAN+rVV10 then chose among several forms. Its cell has 64 O, 32 Si and 16 H, and one adsorbate on one side, which is 0.61 per nm².", "search": "The learned potential PET-MAD with D3 and another learned potential proposed poses from 240 starts and 48 further moves. DFT took a few steps in 10 trials, and went on to relax 5. The search was for the whole molecule, and didn't look for its reactions, whose products may lie much lower. Starts were put in contact, so a barrier may lie between the gas and a structure here.", "known_errors": "Against 14 measured energies of small molecules on hydroxylated silica, r²SCAN+rVV10 failed our check. It missed them by 0.51 eV on average (95% of their mean), mostly binding too strongly, and changes between like cases by 0.30 eV (326%). The other methods' errors in the energies were 83% in rev-vdW-DF2, 78% in RPBE-D3, 101% in HSE06-D3 and 93% in ωB97M-V. All but one of those cases set a powder against the best site of a small patch of glass, which has deep hollows and strained Si. They leave out additions across a Si–O bond, by a rule made after the first results. On quartz, the one crystal, r²SCAN+rVV10's error was 5%. None of those adsorbates had V. In 76 adsorptions of molecules on silicon and, less often, its oxide and nitride, mostly weak ones, the mean differences from our values corrected to CCSD(T) were 8% (0.05 eV) for r²SCAN+rVV10, 10% for rev-vdW-DF2, 12% for ωB97M-V, 15% for RPBE-D3 and 17% for HSE06-D3. In 70 random cases, two searches that were at least as thorough as this one differed by over 0.05 eV in five (by up to 1.2 eV, or about 50%), and in a sixth only one of them found a minimum with the molecule whole. So a lower structure is missed in a few per cent or more. In 25 cases, 1.3 to 2 times the area moved the energy by 0.02 eV on average (1%), and 0.19 at most. In 27 cases on nine crystalline faces, a slab half as thick again moved it by 0.01 eV on average (1%) and 0.08 at most, but on rutile TiO₂(110) the thickness moved it by up to 0.3 eV (12%).", "adsorption_energy_eV": {"r²SCAN+rVV10": -1.36, "rev-vdW-DF2": -1.24, "RPBE-D3": -1.24, "HSE06-D3": -1.44, "ωB97M-V": -1.4}, "agreement": "The 5 functionals agree on the sign. They span 0.20 eV, or 15% of r²SCAN+rVV10's value.", "log10_of_the_desorption_rate_per_s": {"about": "Only an estimate, which takes the binding energy for the barrier. Its prefactor of 1e16 per second is assumed, and could be off by two or three powers of ten. Each 0.1 eV of error in the energy is about another, and r²SCAN+rVV10 mostly binds too strongly, so the true rate is probably higher, and may lie outside the range. A reaction may come first.", "150 °C": {"r²SCAN+rVV10": 0, "range_over_the_functionals": [-1, 1]}, "300 °C": {"r²SCAN+rVV10": 4, "range_over_the_functionals": [3, 5]}}, "in_r²SCAN+rVV10": {"geometry": {"about": "A bond here is a distance within 0.4 Å of the sum of two covalent radii, or 0.3 Å with H.", "binding": "No atom of it is within bonding distance of the surface. It accepts 3 hydrogen bonds.", "hydrogen_bonds_ang": [{"surface O–H···O": 1.77}, {"surface O–H···O": 1.79}, {"surface O–H···O": 2.09}], "height_of_its_lowest_O_over_the_outermost_O_ang": 1.08, "its_most_changed_bonds_free_and_adsorbed_ang": {"C–O": [[1.427, 1.45], [1.427, 1.449], [1.427, 1.446]], "V–O": [[1.766, 1.78], [1.587, 1.579], [1.766, 1.774], [1.766, 1.762]]}, "largest_move_in_the_slab_but_for_H_ang": {"O": 0.43}, "shortest_distance_to_its_periodic_images_ang": 4.71}, "parts_of_the_energy_eV": {"straining_the_slab": 0.3, "straining_the_adsorbate": 0.11, "between_its_periodic_images_without_the_slab": -0.01, "joining_the_two_in_those_shapes": -1.76}, "rVV10's_term_within_the_whole_eV": -0.6, "bader_charges_e": {"net_on_the_adsorbate's_atoms": 0.07, "at_its_closest_bonds_before_and_after": {"surface H (which had bonds to 1 O)": [0.62, 0.64], "adsorbate O (which had bonds to 1 C and 1 V)": [-1.09, -1.1]}}, "dipole_of_the_free_adsorbate_debye": 0.79, "shift_of_the_vacuum_level_on_adsorption_eV": -0.58, "other_relaxed_structures": [{"binding": "Its V is bonded to 1 O of the surface. It accepts 1 hydrogen bond.", "closest_bonds": ["adsorbate V (which had bonds to 4 O) to surface O (which had bonds to 1 H and 1 Si), 2.41 Å"], "energy_from_the_same_zero_eV": -0.97}], "structure": {"about": "In Å, from the slab's nearest atom, with z along the outward normal.", "cell_ang": [[12.857, 0.0, 0.0], [-2.052, 12.692, 0.0], [0.0, 0.0, 32.0]], "adsorbate": ["V 1.27 -2.07 1.76", "O 1.05 -2.56 3.24", "C -2.24 -0.03 1.55", "C -1.59 -1.39 1.67", "C -2.30 -2.46 0.87", "O -0.22 -1.29 1.19", "H -1.68 0.73 2.10", "H -2.31 0.27 0.50", "H -3.25 -0.07 1.95", "H -1.53 -1.68 2.73", "H -1.82 -3.43 0.99", "H -3.34 -2.53 1.17", "H -2.29 -2.19 -0.19", "C 4.48 -1.76 2.86", "C 3.65 -0.53 2.54", "C 3.08 0.15 3.76", "O 2.58 -0.90 1.64", "H 5.36 -1.48 3.44", "H 3.89 -2.47 3.44", "H 4.82 -2.24 1.94", "H 4.25 0.18 1.96", "H 2.45 -0.55 4.33", "H 2.48 1.01 3.48", "H 3.89 0.48 4.41", "C 0.71 -5.43 1.72", "C 1.80 -4.89 0.82", "C 3.18 -5.31 1.27", "O 1.73 -3.45 0.74", "H 0.73 -6.52 1.68", "H -0.27 -5.10 1.38", "H 0.87 -5.12 2.75", "H 1.62 -5.22 -0.21", "H 3.25 -6.40 1.26", "H 3.96 -4.92 0.61", "H 3.37 -4.96 2.29"], "nearest_atoms_of_the_slab": ["H 0.00 0.00 0.00", "H 3.19 -2.87 -0.13", "H 3.13 0.24 -0.03", "O 3.74 0.94 -0.26", "O -1.93 -5.65 -0.42", "O -5.52 -2.25 -0.30", "O 3.89 -2.64 -0.78", "H 6.46 -2.62 -0.13", "O 0.14 0.58 -0.78", "H -1.77 -6.61 -0.39", "O -4.02 -0.67 -1.72", "O -2.92 -4.02 -2.19", "O -0.33 -3.94 -1.75", "O 2.16 -3.73 -2.56", "O 0.79 -7.19 -2.19", "O 3.37 -7.05 -1.74", "O -1.55 -0.56 -2.58", "O 4.53 -4.71 -2.32", "O -2.87 1.66 -2.30", "Si -1.63 -4.91 -1.84", "O 1.77 -8.75 -0.39", "Si 3.69 -3.32 -2.24", "Si 2.11 -8.05 -1.83", "Si -3.01 0.10 -2.72", "Si 0.68 -3.11 -2.70", "Si -5.32 -1.63 -1.78", "H -0.54 -8.96 -0.44", "Si -0.02 -0.16 -2.21"]}}, "orbital_levels_from_the_vacuum_eV": {"about": "A thin slab's edges differ from a thick crystal's, and may be those of either face. An empty level within 1.2 eV of the vacuum is left out.", "r²SCAN+rVV10": {"clean_slab_over_the_whole_zone": {"highest_filled": -8.31, "lowest_empty": -1.59}, "free_adsorbate": {"highest_filled": -6.54, "lowest_empty": -2.48}, "with_the_adsorbate_on_the_mesh": {"highest_filled": -7.16, "lowest_empty": -3.23, "shares_of_those_on_the_adsorbate": [0.97, 0.99]}}, "HSE06": {"clean_slab_over_the_whole_zone": {"highest_filled": -9.17, "lowest_empty": -1.4}, "free_adsorbate": {"highest_filled": -7.33, "lowest_empty": -2.06}, "with_the_adsorbate_on_the_mesh": {"highest_filled": -7.91, "lowest_empty": -2.79, "shares_of_those_on_the_adsorbate": [0.98, 0.99]}}}, "runs_below": "They are those on the slab with its adsorbate, and any that ran out of memory. The references' had like inputs, and are left out with their warnings. The first steps were stopped after six on purpose, which the DFT code can call a failure.", "run_times": ["relaxations with a learned potential, and not DFT (147 atoms): 46 s on one shared H100.", "search for poses with the learned potential PET-MAD-S 1.6.0 and D3 (147 atoms): 2,652 s on 16 vCPUs (AMD EPYC).", "r²SCAN+rVV10 first steps from several poses in the DFT code, 3 runs (147 atoms): 245 to 572 s each on 8 vCPUs (AMD EPYC).", "r²SCAN+rVV10 relaxation, 5 runs (147 atoms): 259 to 725 s each on 8 vCPUs (AMD EPYC, Intel Xeon).", "run in the DFT code that needed more memory, 3 runs: 195 to 243 s each on 8 vCPUs (AMD EPYC).", "r²SCAN+rVV10 single point, 3 runs (147 atoms): 175 to 354 s each on 16 vCPUs (AMD EPYC).", "rev-vdW-DF2 and RPBE single points (147 atoms): 61 s on 8 vCPUs (AMD EPYC).", "HSE06 single point (147 atoms): 18 s on one H200.", "ωB97M-V single point (147 atoms): 28 s on one H200."]}